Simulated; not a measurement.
{"formula": "Zr5Ti7O24", "space_group": "P2", "property": "electronic permittivity and Born charges", "method": {"name": "HSE06 perturbation theory, with the ions held, on the structure from r²SCAN", "program": "dft", "known_error": "In our tests of HSE06 on 19 crystals without moments, the electronic permittivity was typically 2% from the measured one, and at worst 35% too low."}, "notes": ["The indices and the reflectance, at normal incidence, hold well below the gap and above the vibrations, and the polarisability is by Clausius and Mossotti's relation. A single permittivity is a mean over directions, and the single index and the reflectance follow from the mean electronic permittivity. The principal indices are listed lowest first, and the birefringence is their spread.", "Tensors have x along a and y in the plane of a and b, and a Born tensor is that of the atom at its site's listed position, with a row for each direction of the field. An element's sites are numbered in the structure's order.", "The structure's stability wasn't tested in HSE06.", "The remaining notes are on the crystal's structure and ground state.", "In a wide-gap oxide of Ti, V, Nb, Ta, Mo or W, the gap in r²SCAN is typically 0 to 15% below the measured edge of absorption, by our tests."], "caution": "The crystal's structure or ground state is in some doubt; see the notes after the results.", "values": {"electronic_permittivity": 5.2, "refractive_index": 2.28, "principal_refractive_indices": [2.178, 2.312, 2.349], "birefringence": 0.171, "reflectance_below_the_gap": 0.152, "electronic_polarisability_Å3_per_formula_unit": 54.9, "electronic_permittivity_tensor": [[5.48, 0, 0.07], [0, 4.74, 0], [0.07, 0, 5.38]], "born_charges_e": [{"site": "Zr1", "mean": 5.77, "tensor": [[6.01, 0, -0.14], [0, 5.1, 0], [-0.42, 0, 6.19]]}, {"site": "Zr2", "mean": 5.77, "tensor": [[6.03, 0, -0.23], [0, 5.08, 0], [-0.15, 0, 6.19]]}, {"site": "Zr3", "mean": 5.77, "tensor": [[5.95, 0, 0.3], [0, 5.02, 0], [0.52, 0, 6.33]]}, {"site": "Zr4", "mean": 5.76, "tensor": [[6.07, -0.19, -0.14], [-0.25, 5.1, -0.17], [-0.08, -0.03, 6.11]]}, {"site": "Ti1", "mean": 5.44, "tensor": [[5.87, 0, 0.38], [0, 5.03, 0], [0.48, 0, 5.41]]}, {"site": "Ti2", "mean": 5.76, "tensor": [[6.29, 0.1, -0.29], [0.36, 4.97, 0.25], [-0.03, 0.02, 6.02]]}, {"site": "Ti3", "mean": 5.59, "tensor": [[6.18, 0.04, 0.24], [0.39, 4.86, -0.22], [0.41, -0.06, 5.74]]}, {"site": "Ti4", "mean": 5.57, "tensor": [[6.01, -0.16, 0.53], [-0.28, 4.9, 0.17], [-0.01, 0.07, 5.8]]}, {"site": "O1", "mean": -2.92, "tensor": [[-2.94, -0.85, -1.26], [-0.74, -2.41, 0.3], [-1.26, 0.32, -3.41]]}, {"site": "O2", "mean": -2.87, "tensor": [[-3.17, 1.24, -1.2], [1.23, -2.67, 0.03], [-1.09, -0.09, -2.76]]}, {"site": "O3", "mean": -2.82, "tensor": [[-2.9, -1.25, -1.08], [-1.2, -2.73, -0.08], [-1.11, 0, -2.82]]}, {"site": "O4", "mean": -2.81, "tensor": [[-3.29, -1.02, 1.35], [-0.9, -2.39, 0.33], [1.22, 0.27, -2.76]]}, {"site": "O5", "mean": -2.83, "tensor": [[-2.91, 1.17, -1.18], [1.17, -2.68, 0.16], [-1.22, 0.06, -2.9]]}, {"site": "O6", "mean": -2.87, "tensor": [[-3.23, -1.11, -1.48], [-1.02, -2.38, -0.14], [-1.5, -0.13, -3.01]]}, {"site": "O7", "mean": -2.77, "tensor": [[-3.02, 0.59, 0.99], [0.5, -2.33, -0.01], [0.94, 0.02, -2.96]]}, {"site": "O8", "mean": -2.81, "tensor": [[-3.06, 1.06, -1.23], [1.05, -2.61, 0.33], [-1.08, 0.21, -2.77]]}, {"site": "O9", "mean": -2.82, "tensor": [[-3.07, -1.17, 1.15], [-1.17, -2.61, 0.24], [1.07, 0.14, -2.77]]}, {"site": "O10", "mean": -2.85, "tensor": [[-2.89, 0.93, 1.16], [0.83, -2.42, 0.21], [1.2, 0.27, -3.23]]}, {"site": "O11", "mean": -2.84, "tensor": [[-3.05, -0.63, 1.11], [-0.56, -2.32, -0.21], [1.12, -0.22, -3.15]]}, {"site": "O12", "mean": -2.85, "tensor": [[-2.96, 0.82, 1.17], [0.78, -2.4, 0.38], [1.2, 0.4, -3.19]]}]}, "structure": {"cell": {"a": 4.804, "b": 5.488, "c": 14.972, "beta": 92.28}, "sites": [["Zr", "1a", 0, 0, 0], ["Zr", "1b", 0, 0.4078, 0.5], ["Zr", "1c", 0.5, 0.4903, 0], ["Zr", "2e", 0.0207, 0.9733, 0.3349], ["Ti", "1d", 0.5, 0.8621, 0.5], ["Ti", "2e", 0.024, 0.382, 0.1716], ["Ti", "2e", 0.4742, 0.5033, 0.6698], ["Ti", "2e", 0.4783, 0.8814, 0.834], ["O", "2e", 0.1919, 0.3035, 0.9349], ["O", "2e", 0.197, 0.0775, 0.7815], ["O", "2e", 0.2201, 0.2861, 0.6152], ["O", "2e", 0.2209, 0.5853, 0.7682], ["O", "2e", 0.2464, 0.0836, 0.4479], ["O", "2e", 0.2574, 0.3019, 0.276], ["O", "2e", 0.2423, 0.7638, 0.5922], ["O", "2e", 0.2741, 0.0939, 0.1084], ["O", "2e", 0.2714, 0.588, 0.113], ["O", "2e", 0.2812, 0.7942, 0.9378], ["O", "2e", 0.2915, 0.5891, 0.4279], ["O", "2e", 0.3386, 0.8048, 0.2728]], "relaxed_in": "r²SCAN", "starting_structure": "a calculated one from the Alexandria database"}, "ground_state": {"method": "r²SCAN", "program": "dft", "energy_above_hull_meV_per_atom": 27, "magnetic_order": "none"}, "notes_on_the_results": {"notes": ["The remaining notes are on the crystal's structure and ground state.", "In a separate calculation of its elastic constants at 0 K, a strain lowered the structure's energy, so it came out mechanically unstable. These values are for it undistorted.", "Another structure of this formula, one from the Materials Project in space group Pc, lies 13 meV per atom below the crystal."]}, "run_times": {"this_property": ["HSE06 single point (36 atoms, 9 k-points): 19 s on 16 vCPUs (AMD EPYC).", "HSE06 DFPT permittivity and Born charges with their ground state (36 atoms, 9 k-points, further k-points of its own for the field's response): 5.5 min on 16 vCPUs (Intel Xeon).", "Together these used 93 vCPU-minutes."]}}